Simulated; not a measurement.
{"formula": "NbPtSi", "space_group": "P-62m", "property": "optical response and colour of a metal", "method": {"name": "r²SCAN", "program": "dft", "known_error": "In our tests on 21 metals, its reflectance near 633 nm missed the measured one by 4 percentage points in the median, but by 19 to 28 in copper, TiN and AuAl₂, and in an earlier test by 38 in VN."}, "notes": ["The spectrum is that of independent particles, without local fields or spin–orbit coupling. The free electrons' damping isn't calculated, but taken as 0.1 eV. The transitions between bands are smeared by 0.1 eV, and their lifetimes, which would smooth peaks and dips, are left out.", "A reflectance is a flat surface's at normal incidence, and the colour is that of its mirror reflection in daylight. They and ε are means over polarisations. The film is free-standing and has that mean ε, and the sunlight is AM1.5G. The sphere is far smaller than the wavelength, and a value for a range is a mean over photon energy.", "The lowest plasmon is taken as the first energy at which ε₁ rises through zero with an ε₂ under 2, or under 5 if that zero is sharp. The strongest peak of energy loss can lie far higher. Over 8 eV ε₁ often grazes zero, so the plasmon can be many eV wide, and another zero could have counted. Its energy hasn't been tested against measurement."], "values": {"unscreened_plasma_energy_of_free_electrons_eV": 2.61, "least_unscreened_plasma_energy_over_polarisations_eV": 2.49, "polarisation_of_plasmon_and_onset": "along c", "lowest_plasmon_eV": 21.21, "interband_onset_eV": null, "reflectance_percent": {"450 nm": 46, "550 nm": 52, "633 nm": 50, "650 nm": 50}, "permittivity_at_633_nm": {"ε1": 9.9, "ε2": 19}, "interband_ε2": {"0.5 eV": 44, "0.75 eV": 31, "1 eV": 29, "1.25 eV": 37, "1.5 eV": 23, "2 eV": 20, "3 eV": 14, "5 eV": 11}, "colour_CIELAB": {"L*": 76, "a*": -1, "b*": 5, "C*": 5}, "sunlight_absorbed_by_an_opaque_piece_percent": 47, "daylight_through_a_10_nm_film_percent": 22, "width_of_hyperbolic_range_eV": 0.0, "absorption_of_a_small_sphere_in_water_um2_per_um3": {"400 to 700 nm": 13, "700 to 1350 nm": 4.6}, "mean_interband_ε2_from_800_to_2500_nm": 32}, "structure": {"cell": {"a": 6.4, "c": 3.864}, "sites": [["Nb", "3f", 0.4077, 0, 0], ["Pt", "3g", 0.7376, 0, 0.5], ["Si", "1a", 0, 0, 0], ["Si", "2d", "1/3", "2/3", 0.5]], "relaxed_in": "r²SCAN", "starting_structure": "a calculated one from the Open Quantum Materials Database"}, "ground_state": {"method": "r²SCAN", "program": "dft", "energy_above_hull_meV_per_atom": 50, "magnetic_order": "none"}, "notes_on_the_results": {"notes": ["The free electrons' plasma energy is 2.61 eV (2.5 across c and 2.8 along c). The plasmon is given for light polarised along c, where the crystal conducts best. That polarisation's ε₁ first rises through zero at 0.58 eV, but with an ε₂ of 35 that is too damped to count as a plasmon. The lowest zero that is sharp, or has little loss, is the plasmon at 21.21 eV.", "Up to 8 eV, the mean ε₂ of the transitions between bands has a local peak of 17 at 3.6 eV. For light polarised along c, the ε₂ of the transitions between bands is already over 1 at 0.3 eV, the lowest energy that is looked at, so no onset is given. A clear window, in which it stays under 1 just above the plasmon, is looked for only where the plasmon lies under 5 eV.", "At 633 nm, depending on the polarisation, it reflects 50% across c and 48% along c, a contrast of 2 points.", "Between 0.5 and 5 eV, a small sphere of it in water absorbs with its most prominent peak at 3.16 eV, where its cross-section for each volume is 18 μm² per μm³ and ε is 5.1 + 8.0i for the polarisation that absorbs most. By 5 eV that cross-section has risen further, to 37. The sphere's plasmon needs ε₁ near −3.5 and a small ε₂.", "From 1.32 eV to 1.94 eV, ε₁ is negative for one polarisation and positive for another, and that is the widest of several such stretches. But to count as hyperbolic it has to be larger in size than ε₂ in both, and no such range is 0.05 eV wide. Within that stretch it comes nearest at 1.44 eV, where ε is 5.9 + 22i across c and −7.5 + 34i along c.", "The remaining notes are on the crystal's structure and ground state.", "The crystal lies 50 meV per atom above another structure of this formula, a measured one (COD 1522281) in space group Pnma."]}, "run_times": {"this_property": ["r²SCAN single point with independent-particle optics (9 atoms, 539 k-points, 126 bands, k·p interpolation between the k-points): 2.1 min on 4 vCPUs (Intel Xeon)."]}}